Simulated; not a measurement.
{"formula": "HfCoSb", "space_group": "F-43m", "property": "relaxed structure and ground state", "method": {"name": "BEEF-vdW", "program": "VASP 6.6.1", "in_general": "The crystal is relaxed with density functional theory in VASP, a plane-wave PAW code, using BEEF-vdW, a nonlocal van der Waals functional that was trained on molecules, solids and surfaces, with spin. DFT starts from a learned potential's guess (PET-MAD or PET-OMat) where that lies near the starting structure, and from the starting structure too where the guess goes far. A few collinear magnetic orders are tried wherever a moment survives, and the relaxation keeps the starting symmetry unless such an order lowers it. All this is at 0 K, for perfectly ordered crystals, without zero-point energy, spin–orbit coupling or a Hubbard U. VASP gives the energies, forces and stresses, and our own optimiser moves the atoms and the cell, with the stress corrected for the finite cutoff."}, "values": {"volume_Å3_per_atom": 18.78, "density_g_per_cm3": 10.59, "formation_energy_eV_per_atom": -0.61, "band_gap_eV": 1.13, "least_direct_gap_eV": 1.84, "magnetic_order": "none"}, "structure": {"cell": {"a": 6.085}, "sites": [["Hf", "4a", 0, 0, 0], ["Co", "4c", 0.25, 0.25, 0.25], ["Sb", "4b", 0.5, 0.5, 0.5]], "relaxed_in": "BEEF-vdW", "starting_structure": "a calculated one from the Open Quantum Materials Database", "before_relaxation": {"space_group": "F-43m", "cell": {"a": 6.026}, "sites": [["Hf", "4a", 0, 0, 0], ["Co", "4c", 0.25, 0.25, 0.25], ["Sb", "4b", 0.5, 0.5, 0.5]]}}, "notes_on_the_results": {"notes": ["Relaxed HfCoSb: space group F-43m, 3 atoms in the primitive cell, 18.78 Å³ per atom, 10.59 g/cm³", "Neighbours: Hf has 4 Co at 2.63 Å and 6 Sb at 3.04 Å. Co has 4 Hf at 2.63 Å and 4 Sb at 2.63 Å. Sb has 4 Co at 2.63 Å and 6 Hf at 3.04 Å.", "Formation energy: −0.610 eV per atom, from hcp Hf (space group P6_3/mmc), ferromagnetic hcp Co (space group P6_3/mmc) and rhombohedral Sb (space group R-3m).", "Magnetism: no moments survive from a start with parallel spins.", "Band gap (BEEF-vdW): 1.13 eV, indirect, from Γ to X. The least direct gap is 1.84 eV, at a point near k = (0.25, 0.08, 0). Here k is in the reciprocal axes of the conventional cell."]}, "run_times": {"this_calculation": ["The learned potential PET-OMat, first guess at the structure, which DFT may not use (3 atoms): 12 s on 4 vCPUs (AMD EPYC).", "VASP, BEEF-vdW single point, 2 runs (3 atoms): 25 s (5×5×5 k-mesh, spin-polarised, light settings) and 25 s (7×7×7 k-mesh) on 16 vCPUs (AMD EPYC).", "The learned potential PET-OMat, finite-difference Hessian to precondition DFT's relaxation (3 atoms): 10 s on 4 vCPUs (AMD EPYC).", "VASP, BEEF-vdW relaxation (3 atoms, 5×5×5 k-mesh, 2 steps): 62 s on 16 vCPUs (AMD EPYC).", "VASP, BEEF-vdW single point with band energies (3 atoms, 6×6×6 k-mesh, bands at 95 k-points): 51 s on 16 vCPUs (AMD EPYC).", "Together these used 45 vCPU-minutes."]}}